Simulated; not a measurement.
{"material": "amorphous Hf₀.₉Al₀.₁O₁.₁₉N₀.₅₁ on Ga₂AsP", "family": "amorphous insulators on silicon, germanium and other cubic channels", "design": {"channel": "Ga2AsP", "host": "Hf", "guest": "Al", "share": 0.1, "nitrogen": 0.3}, "what": "one cell of amorphous Hf₀.₉Al₀.₁O₁.₁₉N₀.₅₁", "formula": "Al4Hf35N20O46", "method": "Quenched from the melt with the learned potential PET-MAD, which also gave the vibrations, and relaxed with its cell in r²SCAN (our DFT code). The gap with vibrations is from one snapshot, so its difference from the gap at rest is noisy. A gap is at Γ. It passes over one filled level for every 20 anions, and up to as many empty ones that are spread over fewer than ten atoms. The optical permittivity is from r²SCAN in VASP.", "check_against_measurements": {"summary": "This method failed its check, against internal photoemission from one group on 12 channels and photoemission from seven groups on silicon. Between channels, a change in the insulator's conduction edge over the channel's valence edge was 0.68 eV off (root mean square), where 0.5 was allowed and predicting no change gives 0.70. A change of insulator was 0.69 eV off for electrons, against 0.64, and 0.87 for holes, against 0.92. Without silica, both were about twice as far off as predicting no change. Against internal photoemission, the conduction edges of insulators other than silica lay 0.5 eV too low on silicon, on average, and 0.5 eV too high on germanium. Barriers for holes were 0.7 eV too high on average, and Al₂O₃'s and HfO₂'s on silicon 0.9 to 2.3 eV too high. Nine of the alloy channels weren't compared, SiGe among them. The channel's gap, which the barrier for electrons subtracts, is unchecked, as are the density, the permittivity and the bonds.", "properties": {}}, "caveats": ["By our own rule, a cell is partly crystallised if its cations' strongest Bragg peak is over half a perfect crystal's. Glassy ones have 0.15 to 0.4 of it, and some lie between.", "The hybrid's gaps of these glasses can miss those of real films by about 2 eV either way. Silica's is 9.9 eV against a measured 8.9 (Afanas'ev and Stesmans, 2000)."], "quench_ps": 13.8, "partly_crystallised": false, "density_g_cm3": 9.075, "optical_permittivity_zz": 5.043, "gap_ev": {"r2scan": 3.381, "hse06": 4.242, "dielectric_dependent_pbe0": 4.572, "dielectric_dependent_pbe0_with_vibrations": 4.315}, "cations": {"Al": {"anions_around": 4.0, "median_bond_angstrom": 1.771}, "Hf": {"anions_around": 6.114, "median_bond_angstrom": 2.134}}, "largest_force_left_ev_angstrom": 0.018, "structure_from_learned_potential": {"lattice_angstrom": [[11.072, 0.0, 0.0], [0.0, 11.072, 0.0], [0.0, 0.0, 11.072]], "sites_fractional": [["Hf", 0.0808, 0.9396, 0.9208], ["N", 0.1809, 0.1684, 0.502], ["Hf", 0.1223, 0.7844, 0.4598], ["Hf", 0.5752, 0.6419, 0.7792], ["Al", 0.8299, 0.9787, 0.9422], ["Hf", 0.1162, 0.273, 0.8361], ["O", 0.8841, 0.5726, 0.0009], ["Hf", 0.2612, 0.5401, 0.4346], ["Hf", 0.8301, 0.7207, 0.8905], ["O", 0.068, 0.4576, 0.8606], ["Hf", 0.5158, 0.7294, 0.2544], ["O", 0.9018, 0.342, 0.4191], ["N", 0.2077, 0.6567, 0.5791], ["O", 0.6611, 0.8356, 0.2545], ["O", 0.771, 0.1206, 0.9009], ["O", 0.3885, 0.0292, 0.9618], ["O", 0.5107, 0.9942, 0.5213], ["Hf", 0.3281, 0.2857, 0.5878], ["N", 0.0195, 0.1839, 0.6937], ["N", 0.6451, 0.519, 0.6454], ["O", 0.4112, 0.5437, 0.3192], ["Hf", 0.9587, 0.5119, 0.331], ["N", 0.1394, 0.1137, 0.9533], ["Al", 0.3327, 0.4737, 0.879], ["Hf", 0.2884, 0.8992, 0.2104], ["O", 0.6425, 0.364, 0.4415], ["Hf", 0.4596, 0.443, 0.1705], ["O", 0.1447, 0.6175, 0.0734], ["O", 0.7117, 0.7741, 0.7402], ["N", 0.501, 0.2367, 0.6589], ["O", 0.2639, 0.8997, 0.5617], ["N", 0.8133, 0.1777, 0.157], ["Hf", 0.6234, 0.9045, 0.6405], ["N", 0.0232, 0.9448, 0.5279], ["Hf", 0.0217, 0.4678, 0.0395], ["N", 0.6823, 0.1318, 0.3583], ["Hf", 0.5562, 0.5194, 0.4832], ["Hf", 0.2361, 0.2137, 0.3183], ["Hf", 0.7187, 0.4997, 0.0602], ["O", 0.2755, 0.1542, 0.7305], ["O", 0.9839, 0.2968, 0.9819], ["O", 0.6065, 0.0398, 0.0883], ["Hf", 0.3013, 0.6972, 0.9952], ["Hf", 0.0012, 0.1637, 0.1098], ["O", 0.5525, 0.9728, 0.7968], ["Hf", 0.8969, 0.8448, 0.6337], ["O", 0.0487, 0.1211, 0.2933], ["N", 0.7598, 0.2894, 0.6769], ["Hf", 0.7317, 0.0191, 0.2334], ["O", 0.1228, 0.6264, 0.347], ["O", 0.907, 0.6742, 0.244], ["O", 0.9707, 0.7884, 0.9958], ["O", 0.3081, 0.0731, 0.2106], ["Hf", 0.6055, 0.3525, 0.7738], ["Hf", 0.5555, 0.1796, 0.4815], ["O", 0.715, 0.3682, 0.9294], ["N", 0.3715, 0.8108, 0.3506], ["N", 0.1808, 0.3826, 0.6685], ["O", 0.0586, 0.4371, 0.2082], ["O", 0.363, 0.2983, 0.1806], ["Hf", 0.8437, 0.1386, 0.7347], ["O", 0.4708, 0.4831, 0.8035], ["O", 0.9513, 0.6921, 0.7433], ["N", 0.6186, 0.3484, 0.1556], ["Hf", 0.0571, 0.3055, 0.5502], ["Hf", 0.0958, 0.557, 0.7119], ["N", 0.4265, 0.8048, 0.1031], ["O", 0.4369, 0.7605, 0.8601], ["O", 0.9444, 0.0005, 0.0519], ["O", 0.5908, 0.5877, 0.1628], ["O", 0.175, 0.3852, 0.4112], ["Hf", 0.3004, 0.7629, 0.7123], ["N", 0.2489, 0.6192, 0.8278], ["Hf", 0.0454, 0.748, 0.1543], ["Al", 0.0064, 0.9839, 0.3581], ["O", 0.8342, 0.4478, 0.2003], ["Hf", 0.6593, 0.2159, 0.0257], ["N", 0.6734, 0.6188, 0.9195], ["Hf", 0.1469, 0.0437, 0.6297], ["O", 0.7622, 0.0183, 0.6346], ["N", 0.3982, 0.2311, 0.4208], ["O", 0.9687, 0.4741, 0.5989], ["Hf", 0.7517, 0.2965, 0.2855], ["O", 0.7467, 0.8301, 0.5236], ["O", 0.3943, 0.4676, 0.5452], ["Hf", 0.4438, 0.1206, 0.799], ["O", 0.4676, 0.7804, 0.6189], ["O", 0.1931, 0.893, 0.7813], ["O", 0.7928, 0.5588, 0.4215], ["N", 0.5118, 0.2394, 0.9124], ["Hf", 0.5293, 0.9081, 0.9808], ["O", 0.2721, 0.3314, 0.9229], ["N", 0.9262, 0.9438, 0.8057], ["Al", 0.4061, 0.8766, 0.4932], ["O", 0.1926, 0.8451, 0.0508], ["O", 0.9518, 0.7281, 0.4893], ["Hf", 0.2992, 0.182, 0.0434], ["O", 0.1611, 0.244, 0.1472], ["O", 0.5985, 0.6793, 0.4134], ["N", 0.1158, 0.8688, 0.2878], ["Hf", 0.7829, 0.7417, 0.3738], ["O", 0.3777, 0.531, 0.0284], ["O", 0.7236, 0.8647, 0.9694], ["Hf", 0.795, 0.4295, 0.5649], ["O", 0.8673, 0.922, 0.3119]]}, "structure_after_r2scan": {"lattice_angstrom": [[11.018, -0.08, -0.025], [-0.08, 11.152, 0.041], [-0.025, 0.041, 10.977]], "sites_fractional": [["Hf", 0.0765, 0.9407, 0.9192], ["N", 0.1795, 0.169, 0.5006], ["Hf", 0.134, 0.7853, 0.4545], ["Hf", 0.5711, 0.6432, 0.774], ["Al", 0.8212, 0.979, 0.934], ["Hf", 0.1073, 0.2768, 0.8414], ["O", 0.8849, 0.5807, 0.0053], ["Hf", 0.2681, 0.5429, 0.4369], ["Hf", 0.8252, 0.7197, 0.8881], ["O", 0.0606, 0.4593, 0.8678], ["Hf", 0.5119, 0.725, 0.2574], ["O", 0.9018, 0.341, 0.42], ["N", 0.2115, 0.6576, 0.5821], ["O", 0.6563, 0.8364, 0.2564], ["O", 0.7652, 0.1217, 0.8943], ["O", 0.3874, 0.0269, 0.9623], ["O", 0.5116, 0.9853, 0.5112], ["Hf", 0.3342, 0.2872, 0.5862], ["N", 0.0182, 0.1795, 0.6909], ["N", 0.6463, 0.5183, 0.6456], ["O", 0.4183, 0.5429, 0.3194], ["Hf", 0.9609, 0.522, 0.3443], ["N", 0.1379, 0.1135, 0.9534], ["Al", 0.3298, 0.4726, 0.8792], ["Hf", 0.2864, 0.8973, 0.2068], ["O", 0.6529, 0.3584, 0.4501], ["Hf", 0.4617, 0.4412, 0.1706], ["O", 0.1398, 0.6182, 0.0753], ["O", 0.7099, 0.77, 0.734], ["N", 0.5079, 0.2423, 0.6642], ["O", 0.2666, 0.9008, 0.5618], ["N", 0.8148, 0.1769, 0.1568], ["Hf", 0.6258, 0.9088, 0.6385], ["N", 0.0285, 0.9371, 0.5249], ["Hf", 0.0122, 0.4637, 0.0556], ["N", 0.6817, 0.1341, 0.3532], ["Hf", 0.5655, 0.5161, 0.4788], ["Hf", 0.2415, 0.2117, 0.3195], ["Hf", 0.7202, 0.5019, 0.0618], ["O", 0.2837, 0.1471, 0.7246], ["O", 0.9817, 0.2957, 0.989], ["O", 0.6067, 0.0389, 0.0871], ["Hf", 0.2976, 0.6925, 0.9977], ["Hf", 0.0028, 0.1592, 0.1112], ["O", 0.5519, 0.9712, 0.7965], ["Hf", 0.9093, 0.8277, 0.6322], ["O", 0.0496, 0.1164, 0.2931], ["N", 0.7754, 0.3079, 0.6951], ["Hf", 0.7308, 0.0194, 0.2315], ["O", 0.1276, 0.626, 0.3504], ["O", 0.9021, 0.6753, 0.2461], ["O", 0.9665, 0.7938, 0.9908], ["O", 0.307, 0.0696, 0.212], ["Hf", 0.6076, 0.3613, 0.7777], ["Hf", 0.5667, 0.1695, 0.4903], ["O", 0.7169, 0.3685, 0.935], ["N", 0.358, 0.7995, 0.3527], ["N", 0.1759, 0.3798, 0.6749], ["O", 0.0655, 0.4449, 0.2245], ["O", 0.37, 0.2939, 0.1826], ["Hf", 0.8345, 0.1422, 0.7257], ["O", 0.4682, 0.484, 0.8034], ["O", 0.9492, 0.6801, 0.7434], ["N", 0.623, 0.3516, 0.1599], ["Hf", 0.0588, 0.3028, 0.5482], ["Hf", 0.0977, 0.5504, 0.7139], ["N", 0.4234, 0.8012, 0.1056], ["O", 0.4341, 0.7605, 0.8637], ["O", 0.9376, 0.0027, 0.043], ["O", 0.5929, 0.5895, 0.1644], ["O", 0.1953, 0.3819, 0.4188], ["Hf", 0.2981, 0.7651, 0.7151], ["N", 0.2487, 0.6172, 0.8277], ["Hf", 0.0384, 0.7468, 0.1491], ["Al", 0.0071, 0.9784, 0.3562], ["O", 0.8488, 0.4445, 0.1909], ["Hf", 0.6592, 0.2177, 0.0283], ["N", 0.6715, 0.6138, 0.9149], ["Hf", 0.1466, 0.0448, 0.6292], ["O", 0.711, 0.0672, 0.6184], ["N", 0.4049, 0.2233, 0.4279], ["O", 0.9822, 0.4861, 0.5687], ["Hf", 0.7578, 0.2959, 0.2877], ["O", 0.7616, 0.8497, 0.5259], ["O", 0.4016, 0.4683, 0.5464], ["Hf", 0.4487, 0.1216, 0.7991], ["O", 0.4675, 0.7818, 0.6236], ["O", 0.1809, 0.8905, 0.777], ["O", 0.7814, 0.5589, 0.4173], ["N", 0.5053, 0.2409, 0.9215], ["Hf", 0.526, 0.9062, 0.9804], ["O", 0.269, 0.33, 0.9206], ["N", 0.9111, 0.941, 0.7935], ["Al", 0.4061, 0.8684, 0.4927], ["O", 0.1898, 0.8447, 0.0453], ["O", 0.9547, 0.7212, 0.4804], ["Hf", 0.3029, 0.1825, 0.0415], ["O", 0.1642, 0.2463, 0.1473], ["O", 0.5971, 0.687, 0.4229], ["N", 0.1127, 0.867, 0.2801], ["Hf", 0.7813, 0.7477, 0.3752], ["O", 0.3746, 0.5278, 0.0304], ["O", 0.718, 0.8627, 0.9666], ["Hf", 0.8008, 0.4338, 0.5677], ["O", 0.8662, 0.9203, 0.3084]]}, "run_times": ["r²SCAN and HSE06 on the channel's crystal in our DFT code (8 atoms): 49 s on 16 vCPUs (AMD EPYC).", "melt, quench and vibrations of the glass with PET-MAD, 6 runs (105 atoms): 884 to 3,028 s each on 4 vCPUs (AMD EPYC, Intel Xeon).", "r²SCAN relaxation of the glass in our DFT code, 6 runs (105 atoms): 165 to 512 s each on 16 vCPUs (AMD EPYC, Intel Xeon).", "levels of the glass in our DFT code, once with HSE06 and twice with dielectric-dependent PBE0, 6 runs (105 atoms): 536 to 952 s each on 16 vCPUs (AMD EPYC, Intel Xeon).", "melt and quench of the insulator on the channel with PET-MAD, 10 runs (225 atoms): 1,006 to 1,425 s each on 16 vCPUs (AMD EPYC, Intel Xeon).", "r²SCAN relaxation of the stack in our DFT code, 10 runs (225 atoms): 273 to 801 s each on 16 vCPUs (AMD EPYC, Intel Xeon)."]}